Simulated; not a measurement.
{"formula": "KAgCuCl5", "space_group": "C2/c", "property": "magnetic ground state among collinear orders", "method": {"name": "r²SCAN+U+rVV10 (U = 3 eV on Cu)", "program": "dft", "known_error": "It can choose the wrong order, or give one to a crystal that really has none, and on three antiferromagnets of divalent Cu in our tests, r²SCAN with a U made the strongest coupling 1.3 to 1.9 times the measured one. Its competing phases and elements may have used any of our builds. Put on one zero, their energies agreed within 0.13 meV per atom in nine of ten, but about one magnetic run in fifty ended in another state."}, "notes": ["The moments are spins alone, and a site's is that within a sphere whose radius is about 0.4 of its atom's shortest bond.", "A label such as Cl2 counts that element's sites, in the structure's order.", "In our tests on five chlorides and bromides, the gap in r²SCAN with a U was up to 1.5 eV too narrow.", "Where Cu is beyond divalent, the gap and the moments can be false: r²SCAN with a U gave both to LaCuO₃, whose films are paramagnetic metals (Wang et al., arXiv:2504.07369, 2025)."], "caution": "Some of these results are doubtful; see the notes after them.", "structure": {"cell": {"a": 7.58, "b": 12.504, "c": 9.073, "beta": 111.07}, "sites": [["K", "4e", 0, 0.325, 0.25], ["Ag", "4a", 0, 0, 0], ["Cu", "4e", 0, 0.6606, 0.25], ["Cl", "4e", 0, 0.0718, 0.25], ["Cl", "8f", 0.0632, 0.2256, 0.5879], ["Cl", "8f", 0.163, 0.4608, 0.9362]], "relaxed_in": "r²SCAN+U+rVV10 (U = 3 eV on Cu)", "starting_structure": "a calculated one from the Alexandria database"}, "values": {"magnetic_order": "antiferromagnetic", "kind_of_order_is_decided_in_this_method": true, "net_moment_μB_per_formula_unit": 0.0, "site_moments_μB": {"Ag": [0.21, -0.21], "Cu": [0.54, -0.54], "Cl2": [0.07, -0.07]}, "list_of_orders": [{"order": "the ground state's order (spins opposed in all of the Ag–Cu pairs at 4.17 Å, all of the Ag–Ag pairs at 4.54 Å, half of the Ag–Cu pairs at 4.81 Å, half of the Cu–Cu pairs at 5.25 Å and all at 6.06 Å)", "energy_meV_per_magnetic_atom": -38}, {"order": "parallel spins (0.1 μB on Ag)", "energy_meV_per_magnetic_atom": 0}, {"order": "spins opposed in all of the Cu–Cu pairs at 5.25 Å and none at 6.06 Å (0.1 μB on Ag)", "energy_meV_per_magnetic_atom": 0.6}]}, "ground_state": {"method": "r²SCAN+U+rVV10", "program": "dft", "energy_above_hull_meV_per_atom": 66}, "notes_on_the_results": {"notes": ["By their coarse meshes of k-points, the list's energies can be several meV off.", "Spins are opposed in half of the Cu–Cu pairs at 5.25 Å and in all at 6.06 Å. The spins form (110) layers 2.0 to 4.2 Å apart, two up and two down.", "This is the lowest state found from 12 collinear starts. The list's distances and energies, per Cu, are from rougher runs with fewer k-points, on the structure relaxed from parallel spins. With the full k-points, and relaxed only where that promised a gain, this state lies 38 meV per Cu below parallel spins. Relaxing this order promised next to no gain, so its structure is the one to which the parallel start relaxed. The list leaves out further states, from +2.8 up. In the list, the states at 0 and +0.6 are metals.", "The electrons with a U may settle in several states, and this is the lowest that a search found in this cell."]}}